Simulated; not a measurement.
{"formula": "Rb2K2Hg2O", "space_group": "C2/m", "property": "plasma frequency and Fermi velocity", "method": {"name": "r²SCAN", "program": "The DFT code and BoltzTraP2 26.3.1", "known_error": "In our tests on 28 metals, its plasma frequencies missed the measured ones by 13% in the median and were mostly too high, most of all in the magnets Fe and FeSn, at 1.7 and 2.6 times the measured."}, "notes": ["BoltzTraP2 interpolated the bands from 14144 irreducible k-points. The sums over the Fermi surface are at 300 K, without spin–orbit coupling. The plasma frequency is Drude's, unscreened. All electrons are taken to have one mean free path λ, which isn't calculated. Correlations that make electrons heavier are left out."], "values": {"plasma_frequency_eV": 2.03, "rms_fermi_velocity_1e5_m_per_s": 4.55, "resistivity_times_mean_free_path_1e-16_ohm_m2": 57.0, "lowest_plasma_frequency_eV": 0.84, "highest_plasma_frequency_eV": 3.18, "resistivity_times_mean_free_path_along_best_axis_1e-16_ohm_m2": 24.4, "resistivity_times_mean_free_path_along_worst_axis_1e-16_ohm_m2": 231}, "structure": {"cell": {"a": 16.389, "b": 4.216, "c": 7.225, "beta": 93.7}, "sites": [["Rb", "4i", 0.4698, 0, 0.2395], ["K", "4i", 0.1502, 0, 0.1112], ["Hg", "4i", 0.21, 0, 0.6053], ["O", "2a", 0, 0, 0]], "relaxed_in": "r²SCAN", "starting_structure": "a calculated one from the Alexandria database"}, "ground_state": {"method": "r²SCAN", "program": "dft", "energy_above_hull_meV_per_atom": 60, "magnetic_order": "none"}, "notes_on_the_results": {"notes": ["The plasma frequency is 3.18 eV along b, 1.26 at 14° from the normal to the ab plane and 0.84 at 14° from a, with a root mean square of 2.03. On their own k-mesh, these sums have 0.27 states per eV and atom at the Fermi level.", "The resistivity times λ is 24.4 × 10⁻¹⁶ Ω m² along b, 136 at 14° from the normal to the ab plane and 231 at 14° from a, with a harmonic mean of 57.0."]}, "run_times": {"this_property": ["r²SCAN single point with band energies, 15 runs (7 atoms, 200 k-points): from 5 s (bands at 104 k-points) to 2.3 min (bands at 3,536 k-points) on 16 vCPUs, summing to 9.6 min.", "BoltzTraP2, band interpolation and Boltzmann transport, 4 runs (7 atoms, 2 bands): from 4 s (262 irreducible k-points) to 24 s (1,700 irreducible k-points) on 4 vCPUs (Intel Xeon), summing to 39 s.", "BoltzTraP2, band interpolation and Boltzmann transport, 2 runs (7 atoms, 2 bands): 47 s (4,789 irreducible k-points) and 9.1 min (14,144 irreducible k-points) on 32 vCPUs (Intel Xeon).", "Together these used 7.9 vCPU-hours."]}}